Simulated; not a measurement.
{"formula": "FeAsSe", "space_group": "P2_1", "property": "Mössbauer parameters", "of": {"nucleus": "57Fe"}, "method": {"name": "r²SCAN", "program": "dft", "known_error": "In our tests its isomer shifts missed 37 measured ones by 0.07 mm/s on average, and its splittings were typically a quarter off, but far more in FeSi, FeP and FeSe and where d orbitals are nearly degenerate."}, "notes": ["The parameters are for atoms at rest. Velocities are for the γ ray of 14.41 keV. The splitting has the sign of eQVzz, for the excited level's tabulated quadrupole moment Q of +160 mb (Stone, IAEA, INDC(NDS)-0833, 2021). A site's number counts its element's sites in the structure's order.", "The isomer shift is against α-iron, at room temperature, from the density at the nucleus by a straight line that is fitted to the measured shifts of 37 sites.", "Where the asymmetry is near 1, the signs and Vzz's axis say little."], "values": {"sites": {"Fe1": {"isomer_shift_mm_per_s": 0.28, "quadrupole_splitting_mm_per_s": -1.03, "Vzz_1e21_V_per_m2": -5.62, "asymmetry": 0.81, "Vzz_axis": "along its bonds to As and Se"}, "Fe2": {"isomer_shift_mm_per_s": 0.29, "quadrupole_splitting_mm_per_s": 0.87, "Vzz_1e21_V_per_m2": 4.6, "asymmetry": 0.93, "Vzz_axis": "at 69° to its shortest bond (to Se)"}}, "mean_isomer_shift_mm_per_s": 0.29}, "structure": {"cell": {"a": 5.914, "b": 5.842, "c": 5.967, "beta": 113.57}, "sites": [["Fe", "2a", 0.2234, 0, 0.4619], ["Fe", "2a", 0.2267, 0.4971, 0.9604], ["As", "2a", 0.1516, 0.1418, 0.0797], ["As", "2a", 0.3518, 0.6364, 0.3767], ["Se", "2a", 0.157, 0.3691, 0.5752], ["Se", "2a", 0.3497, 0.874, 0.8803]], "relaxed_in": "r²SCAN", "starting_structure": "a calculated one from the Open Quantum Materials Database"}, "ground_state": {"method": "r²SCAN", "program": "dft", "energy_above_hull_meV_per_atom": 62, "magnetic_order": "none"}, "notes_on_the_results": {"notes": ["By Löwdin's projections, Fe1's d orbitals hold 7.04 electrons, and dxy + dx²−y² − (dxz + dyz)/2 − dz² is −0.20, with z along the axis of Vzz; Fe2's d orbitals hold 7.04 electrons, and dxy + dx²−y² − (dxz + dyz)/2 − dz² is +0.12, with z along the axis of Vzz. These counts move charge from anions to cations, so they compare only between sites with like neighbours, and to about 0.03 electron. A positive imbalance makes Vzz more positive, but uneven p orbitals, which aren't counted, often outweigh it.", "The remaining notes are on the crystal's structure and ground state.", "At its size, the gap in r²SCAN is typically 20 to 40% too narrow, by our tests, and can be under half the real one."]}, "run_times": {"this_property": ["r²SCAN single point with electric field gradients (12 atoms, 192 k-points): 61 s on 4 vCPUs (AMD EPYC).", "r²SCAN single point (12 atoms, 192 k-points): 65 s on 4 vCPUs (AMD EPYC).", "Together these used 8.4 vCPU-minutes."]}}